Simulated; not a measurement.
{"formula": "ZrRuIrGa", "space_group": "F-43m", "property": "plasma frequency and Fermi velocity", "method": {"name": "r²SCAN", "program": "The DFT code and BoltzTraP2 26.3.1", "known_error": "In our tests on 28 metals, its plasma frequencies missed the measured ones by 13% in the median and were mostly too high, most of all in the magnets Fe and FeSn, at 1.7 and 2.6 times the measured."}, "notes": ["BoltzTraP2 interpolated the bands from 1771 irreducible k-points. The sums over the Fermi surface are at 300 K, without spin–orbit coupling. The plasma frequency is Drude's, unscreened. All electrons are taken to have one mean free path λ, which isn't calculated. Correlations that make electrons heavier are left out."], "caution": "Some of these results are doubtful; see the notes after them.", "structure": {"cell": {"a": 6.285}, "sites": [["Zr", "4a", 0, 0, 0], ["Ru", "4c", 0.25, 0.25, 0.25], ["Ir", "4d", 0.75, 0.75, 0.75], ["Ga", "4b", 0.5, 0.5, 0.5]], "relaxed_in": "r²SCAN", "starting_structure": "a calculated one from the Open Quantum Materials Database"}, "values": {"plasma_frequency_eV": 0.85, "rms_fermi_velocity_1e5_m_per_s": 3.55, "resistivity_times_mean_free_path_1e-16_ohm_m2": 286}, "ground_state": {"method": "r²SCAN", "program": "dft", "energy_above_hull_meV_per_atom": 0, "magnetic_order": "none"}, "notes_on_the_results": {"notes": ["On their own k-mesh, these sums have 0.034 states per eV and atom at the Fermi level.", "In this method it has few carriers, whose number rests on a slight overlap of the bands, so these figures are only rough.", "The remaining notes are on the crystal's structure and ground state.", "The ground state's bands, in r²SCAN, touch or overlap only slightly, and that functional can close a real gap."]}, "run_times": {"this_property": ["r²SCAN single point with band energies, 8 runs (4 atoms, 9×9×9 k-mesh): from 8 s (bands at 56 k-points) to 23 s (bands at 680 k-points) on 4 vCPUs (AMD EPYC), summing to 2.0 min.", "r²SCAN single point with band energies (4 atoms, 9×9×9 k-mesh, bands at 1,771 k-points): 14 s on 16 vCPUs (AMD EPYC).", "BoltzTraP2, band interpolation and Boltzmann transport, 5 runs (4 atoms, 5 bands): from 7 s (56 irreducible k-points) to 50 s (1,771 irreducible k-points) on 4 vCPUs (AMD EPYC), summing to 90 s.", "Together these used 18 vCPU-minutes."]}}